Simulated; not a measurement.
{"formula": "Na4Au2BiAs", "space_group": "Amm2", "property": "refractive index and optical absorption", "method": {"name": "r²SCAN with spin–orbit coupling, by independent particles, with the shift that would give HSE06's gap without the coupling, and without excitons, local fields or phonons", "program": "dft", "known_error": "In our tests it missed 15 measured gaps of compounds of Tl, Pb or Bi by 0.4 eV on average, mostly too low, and eight refractive indices were 4% too high."}, "notes": ["Each transition is smeared by 0.1 eV, which limits how well an onset is placed.", "The remaining notes are on the crystal's structure and ground state.", "The ground state's two gaps alone don't show whether spin–orbit coupling has inverted the bands.", "Without spin–orbit coupling, the gap in r²SCAN of a compound of Pb, Bi or Po can be far wider than the real one, as it is in PbTe and Bi₂Te₃.", "With spin–orbit coupling a gap in r²SCAN is usually too narrow, unless the bands are inverted, so it needn't be nearer the real one than the gap without."], "caution": "Some of these results are doubtful; see the notes after them.", "values": {"refractive_index_at_long_wavelengths": 3.99, "electronic_permittivity": 15.9, "refractive_index_at_589_nm": 3.52, "refractive_index_at_589_nm_by_polarisation": {"along a": 2.7, "along b": 3.21, "along c": 4.59}, "birefringence_at_long_wavelengths": 2.036, "birefringence_at_589_nm": 1.888, "abbe_number": null, "onset_of_direct_absorption_at_1_per_μm_eV": 0.61, "onset_above_band_gap_eV": 0.1, "onset_of_direct_absorption_at_10_per_μm_eV": 0.96, "direct_absorption_at_589_nm_per_μm": 39, "efficiency_of_an_ideal_solar_cell_0.5_μm_thick_by_direct_absorption_percent": 14.8}, "structure": {"cell": {"a": 5.787, "b": 9.127, "c": 7.46}, "sites": [["Na", "4d", 0, 0.1744, 0], ["Na", "4e", 0.5, 0.1868, 0.315], ["Au", "4c", 0.2502, 0, 0.688], ["Bi", "2a", 0, 0, 0.3711], ["As", "2b", 0.5, 0, 0.9632]], "relaxed_in": "r²SCAN", "starting_structure": "a calculated one from the Open Quantum Materials Database"}, "ground_state": {"method": "r²SCAN", "program": "dft", "energy_above_hull_meV_per_atom": 11, "magnetic_order": "none"}, "notes_on_the_results": {"notes": ["Every transition is moved up by 0.14 eV, which without the coupling would make the least direct gap 0.74 eV, as in HSE06. The coupling narrows r²SCAN's least direct gap by 0.22 eV, to 0.37 eV, which the shift makes 0.52 eV. The band gap is taken as 0.52 eV too, since the change in r²SCAN's would leave the one in HSE06 at 0.53 eV, above that direct gap.", "Some polarisation reaches 1 per μm at 0.56 eV, and at 1.04 eV all of them do, a spread of 0.48 eV. By axis, it is first reached at 0.57 eV along a, 0.56 eV along b and 1.04 eV along c.", "Up to 8 eV, the mean ε₂, smoothed by 0.1 eV, has peaks of 16 at 1.2 eV and 13 at 2.8 eV.", "Light of 589 nm lies above the direct gap, so the index there is the real part of a complex one, which we haven't tested and which can change fast with the wavelength. The mean index doesn't rise from 656 nm to 486, where it is 3.74 and 3.15, so it has no Abbe number.", "Sunlight (AM1.5G) offers 66.3 mA/cm² above the band gap of 0.52 eV, of which a film 500 nm thick on a mirror, with no reflection at its front, absorbs 62.8. With only the radiative loss of a perfect absorber with that gap, a film's efficiency would be 14.8%.", "Without the coupling, by the same functional and shift, absorption would reach 1 per μm at 0.92 eV, which is 0.20 eV above its band gap of 0.72 eV; the spread between polarisations would be 0.59 eV; at 589 nm the absorption would be 37 per μm and the index 3.92; a film's efficiency would be 21.3%.", "The coupling could be strong enough here to have inverted the bands, which this crystal's symmetry wouldn't show. If it has, this isn't an ordinary insulator's spectrum."]}, "run_times": {"this_property": ["r²SCAN single point (8 atoms, 48 k-points): 12 s on 4 vCPUs (Intel Xeon).", "HSE06 single point with band energies (8 atoms, 105 k-points, bands at 8 k-points): 33 s on 16 vCPUs (Intel Xeon).", "r²SCAN+SOC single point with band energies (8 atoms, 105 k-points, with a search for the band edges over many further k-points): 45 s on 16 vCPUs (Intel Xeon).", "r²SCAN+SOC ground state and band symmetries (8 atoms, 6×6×6 k-mesh): 97 s on 16 vCPUs (Intel Xeon).", "r²SCAN+SOC single point with independent-particle optics (8 atoms, 216 k-points, 5,832-point k-mesh for the optics, 178 bands): 11 min on 16 vCPUs (Intel Xeon).", "r²SCAN single point with independent-particle optics (8 atoms, 216 k-points, 5,832-point k-mesh for the optics, 89 bands): 2.3 min on 16 vCPUs (Intel Xeon).", "r²SCAN single point with independent-particle optics (8 atoms, 150 k-points, 75-point k-mesh for the optics, 89 bands, k·p interpolation between the k-points): 59 s on 4 vCPUs (Intel Xeon).", "Together these used 4.3 vCPU-hours."]}}